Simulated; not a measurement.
{"formula": "CaMgO2", "space_group": "Pmmn", "property": "elastic stiffness", "method": {"name": "r²SCAN, from the stresses under strains of about 1% with the atoms relaxed, at 0 K", "program": "dft", "known_error": "In our tests of r²SCAN on semiconductors and insulators without moments, the bulk modulus was typically 6% from the measured one (167 crystals), and the shear modulus 4%, mostly too high (57)."}, "notes": ["The constants are the independent ones, in Voigt's notation, with x along a and y in the plane of a and b.", "The first three moduli are a polycrystal's, as Hill's means of Reuss's and Voigt's bounds, and they give the sound speeds and the Debye temperature. The hydrostatic bulk modulus is a single crystal's, in the limit of zero pressure. The minimum conductivity is Cahill's estimate of what vibrations alone would carry in the same solid fully disordered, at high temperature, and isn't the crystal's.", "An elastically stable crystal can still have unstable vibrations.", "The remaining notes are on the crystal's structure and ground state.", "The gap in r²SCAN is typically 20 to 30% too narrow, by our tests."], "structure": {"origin_choice": 2, "cell": {"a": 3.148, "b": 4.598, "c": 6.398}, "sites": [["Ca", "2a", 0.25, 0.25, 0.1347], ["Mg", "2a", 0.25, 0.25, 0.6162], ["O", "2b", 0.25, 0.75, 0.147], ["O", "2b", 0.25, 0.75, 0.6022]], "relaxed_in": "r²SCAN", "starting_structure": "a calculated one from the Open Quantum Materials Database"}, "values": {"bulk_modulus_GPa": 136, "shear_modulus_GPa": 92.7, "young_modulus_GPa": 226, "poisson_ratio": 0.22, "elastically_stable": true, "elastic_constants_GPa": {"C11": 273, "C12": 68.4, "C13": 63.9, "C22": 244, "C23": 77.2, "C33": 285, "C44": 92.7, "C55": 78.7, "C66": 97.0}, "density_g_per_cm3": 3.46, "hydrostatic_bulk_modulus_GPa": 135, "bulk_modulus_bounds_GPa": [135, 136], "shear_modulus_bounds_GPa": [92.2, 93.2], "universal_anisotropy_index": 0.06, "bulk_over_shear_modulus": 1.46, "young_moduli_along_x_y_z_GPa": [247, 213, 253], "linear_compressibilities_along_x_y_z_per_TPa": [2.47, 2.7, 2.23], "longitudinal_sound_speed_km_per_s": 8.66, "transverse_sound_speed_km_per_s": 5.18, "mean_sound_speed_km_per_s": 5.73, "debye_temperature_K": 754, "minimum_lattice_thermal_conductivity_W_per_m_K": 2.1}, "ground_state": {"method": "r²SCAN", "program": "dft", "energy_above_hull_meV_per_atom": 95, "magnetic_order": "none"}, "run_times": {"this_property": ["r²SCAN relaxation in a fixed cell for the elastic constants, 2 runs (8 atoms, 210 k-points): 5 s (4 steps) and 5 s (5 steps) on 16 vCPUs.", "r²SCAN relaxation in a fixed cell for the elastic constants, 4 runs (8 atoms, 210 k-points): from 7 s (3 steps) to 15 s (4 steps) on 4 vCPUs, summing to 44 s.", "Together these used 5.6 vCPU-minutes."]}}